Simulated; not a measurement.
{"formula": "K2CuPdF6", "space_group": "I4/mmm", "property": "Bader charges", "method": {"name": "r²SCAN+U (U = 3 eV on Cu), with Bader's analysis of the density", "program": "our DFT code", "known_error": "In our tests on over 100 crystals, our DFT code's and VASP's mean charges of an element differed by 0.01 e in the median, and by about 0.3 e at most, in perchlorates, where our DFT code's match a calculation with all the electrons."}, "notes": ["A Bader charge is not an oxidation state: in a salt it's usually smaller, and in an alloy it also counts how the atoms share the space.", "Our own script averages the atoms' charges, and gives any maximum of the density on a bond between two like atoms of a non-metal or metalloid to those atoms.", "The remaining notes are on the crystal's structure and ground state.", "r²SCAN+U can choose the wrong magnetic order, or give one to a crystal that really has none.", "Where Cu is beyond divalent, the gap and the moments can be false: r²SCAN with a U gave both to LaCuO₃, whose films are paramagnetic metals (Wang et al., arXiv:2504.07369, 2025).", "With a U, an order of the d orbitals can distort a crystal far more than it really does."], "caution": "The crystal's structure or ground state is in some doubt; see the notes after the results.", "structure": {"cell": {"a": 5.76, "c": 8.658}, "sites": [["K", "4d", 0, 0.5, 0.25], ["Cu", "2a", 0, 0, 0], ["Pd", "2b", 0, 0, 0.5], ["F", "4e", 0, 0, 0.2545], ["F", "8h", 0.2357, 0.2357, 0]], "relaxed_in": "r²SCAN+U (U = 3 eV on Cu)", "starting_structure": "a calculated one from the Open Quantum Materials Database"}, "values": {"mean_charges_e": {"K": 0.91, "Cu": 1.41, "Pd": 1.3, "F": -0.75}, "mean_basin_volumes_Å3": {"K": 18.8, "Cu": 8.6, "Pd": 13.9, "F": 13.9}}, "ground_state": {"method": "r²SCAN+U", "program": "our DFT code", "energy_above_hull_meV_per_atom": 12, "magnetic_order": "antiferromagnetic"}, "notes_on_the_results": {"notes": ["The remaining notes are on the crystal's structure and ground state.", "The crystal's relaxation began in space group Fm-3m with 10 atoms in the primitive cell, and didn't keep that symmetry.", "The crystal has moments on Pd, which has no U, and in our tests on such compounds the gap in r²SCAN+U was typically a third of HSE06's."]}, "run_times": {"this_property": ["Our DFT code, r²SCAN+U single point with Bader charges (20 atoms, 150 k-points, spin-polarised): 18 s on 16 vCPUs (Intel Xeon)."]}}